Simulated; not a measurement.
{"material": "amorphous In₆₄Sn₃₆ oxide", "nominal_atomic_percent": {"In": 23.88, "O": 62.69, "Sn": 13.43}, "how_its_cells_were_made": "The learned potential PET-MAD-S 1.6 cooled 6 melts of about 100 atoms (starting temperature 3600 to 4000 K) at 80 to 89 K/ps, with its pressure corrected to DFT's, to 45% of their starting temperature, and then to 300 K in a few ps. VASP, in r²SCAN+rVV10 without spin, then relaxed each glass's atoms and volume at 0 K. Springs kept the hot anions from pairing. So fast a quench leaves more disorder than a real glass has, and the composition may really crystallise or unmix.", "cell": "Number 2 of 6. One cell's values scatter about the glass's.", "atoms_in_the_cell": {"In": 24, "O": 64, "Sn": 14}, "structure": {"method": "A learned potential's quench, last relaxed in r²SCAN+rVV10 by our DFT code.", "cubic_cell_side_angstrom": 11.02, "positions_angstrom": {"In": [[5.95, 2.27, 7.59], [4.51, 0.28, 4.08], [5.61, 8.43, 4.25], [10.09, 7.13, 7.79], [2.45, 5.9, 4.39], [4.24, 0.29, 0.19], [4.15, 10.26, 7.53], [3.88, 2.91, 2.67], [10.53, 7.14, 2.12], [1.82, 6.81, 10.52], [0.22, 9.93, 10.99], [5.01, 7.8, 10.35], [10.91, 4.01, 3.42], [0.69, 4.31, 8.19], [8.47, 8.61, 10.21], [5.18, 4.88, 5.78], [7.11, 10.17, 1.74], [10.31, 1.33, 5.57], [9.62, 1.17, 1.68], [9.49, 1.82, 9.11], [0.3, 10.02, 7.74], [3.77, 4.21, 10.04], [3.18, 8.69, 1.98], [7.83, 5.79, 4.46]], "O": [[3.77, 0.35, 9.28], [6.03, 0.23, 7.94], [10.52, 8.51, 3.7], [1.11, 6.45, 8.34], [8.01, 4.36, 10.58], [2.71, 2.28, 10.74], [2.8, 1.59, 4.38], [10.29, 3.25, 1.49], [6.02, 6.18, 0.3], [4.34, 9.82, 5.45], [2.36, 9.06, 7.93], [8.62, 7.02, 5.95], [4.13, 4.74, 3.69], [1.63, 4.78, 10.67], [0.95, 5.83, 2.9], [2.81, 0.96, 7.1], [3.97, 7.31, 3.38], [9.1, 6.97, 0.6], [2.04, 7.62, 5.54], [3.47, 0.81, 2.06], [3.45, 6.84, 0.9], [1.75, 2.97, 2.37], [9.52, 0.47, 7.6], [4.5, 4.05, 1.03], [5.02, 8.18, 8.06], [6.61, 9.04, 11.01], [6.35, 5.45, 7.62], [8.15, 6.86, 8.84], [7.95, 0.81, 2.82], [6.6, 6.17, 2.79], [10.56, 8.59, 6.38], [3.63, 9.31, 0.07], [7.94, 9.17, 8.13], [5.55, 3.09, 9.61], [8.53, 1.6, 10.87], [1.45, 4.11, 5.04], [0.84, 10.83, 5.84], [0.2, 2.79, 9.63], [8.99, 10.7, 5.27], [6.07, 0.92, 0.73], [0.55, 2.46, 6.93], [7.64, 8.64, 3.27], [9.36, 2.97, 4.51], [7.06, 1.43, 5.83], [10.83, 1.01, 3.52], [6.94, 4.07, 5.0], [9.24, 5.56, 2.93], [0.65, 0.74, 0.98], [7.93, 2.89, 8.18], [0.71, 0.18, 9.36], [4.49, 2.99, 6.29], [9.8, 5.03, 7.88], [2.62, 3.46, 8.25], [6.97, 9.15, 5.83], [9.27, 10.05, 0.74], [10.49, 8.68, 9.34], [5.5, 1.98, 3.56], [5.16, 9.79, 2.68], [1.99, 9.87, 3.26], [6.01, 6.8, 5.46], [7.28, 3.59, 1.94], [3.58, 6.37, 9.35], [1.0, 8.18, 0.87], [3.37, 5.65, 6.41]], "Sn": [[2.47, 2.67, 6.09], [8.86, 8.8, 4.84], [2.17, 1.51, 8.93], [7.68, 10.79, 6.87], [1.61, 0.86, 2.83], [7.93, 4.83, 8.65], [1.02, 9.13, 4.89], [0.98, 3.06, 0.49], [6.83, 7.57, 7.25], [7.41, 2.38, 4.02], [6.84, 2.67, 0.18], [2.93, 7.21, 7.51], [7.82, 5.54, 1.25], [4.78, 5.83, 2.01]]}}, "density": {"method": "The volume that VASP's r²SCAN+rVV10 gave after the learned potential's quench.", "known_error": "It was 4% from the measured density (root mean square) in 45 oxide glasses and dense films.", "g_per_cm3": 6.75}, "thermal_conductivity": {"method": "Calculated by the harmonic theory of Allen and Feldman, in r²SCAN+rVV10 without spin, by our plane-wave PAW DFT code. That relaxed the cell's atoms again at its volume, to 0.003 eV/Å, and found its force constants by perturbation theory, at 500 eV and Γ. They were interpolated to 4×4×4 wavevectors, with the long-ranged forces of the Born charges. A mode's diffusivity sums its couplings to the others by the heat flux, and we gave that sum's delta function a Gaussian's standard deviation of 0.98 meV, which is four spacings of the lower half of the modes. The modes have Bose–Einstein statistics, and the structure is frozen at every temperature. Anharmonicity, the long free paths of sound waves, any electrons' heat and a film's interfaces are left out.", "known_error": "It usually reads low, and it failed its check on films. For about 55 bulk oxide glasses at room temperature, it gave a median 0.8 of the measured value, and 0.65 to 1.1 for eight in ten. About a quarter of those were measured as diffusivities, which we multiplied by our own heat capacities. For 19 oxide and nitride films the median was 0.8 too, but that range was 0.5 to 1.6, and it predicted the changes between one laboratory's films no better than assuming none. In–Zn and In–Ga–Zn oxides read 0.45 to 0.75, and no oxide of Hf or Zr could be checked. Other temperatures are nearly unchecked, and the cold values can be much lower still, as Si₃N₄'s was at 100 K.", "at_300_k_w_per_m_k": 0.798, "along_x_y_and_z_at_300_k_w_per_m_k": [0.783, 0.83, 0.781], "by_temperature_w_per_m_k": {"100 K": 0.44, "150 K": 0.584, "200 K": 0.683, "250 K": 0.751, "300 K": 0.798, "400 K": 0.854, "500 K": 0.885, "600 K": 0.903}}, "dielectric_response": {"method": "Perturbation theory in r²SCAN+rVV10 by our DFT code, on a shifted 2×2×2 mesh, with the ions' part from the harmonic modes at Γ. One soft mode can dominate that part in a cell.", "known_error": "These weren't themselves checked against measurements. In 356 oxide cells both constants were a median 2% above those of a method in VASP, whose static constant erred by about 25% against measured oxides. That one was 1.6 to 1.8 times too high for five of nine films with much La or Zr, and only 0.4 to 0.6 of the four highest measured constants, those of Nb₂O₅, SrTa₂O₆, LaLuO₃ and a bismuth borate.", "electronic_dielectric_constant": 4.47, "static_dielectric_constant": 15.5, "mean_born_charges_e": {"In": 3.33, "O": -2.13, "Sn": 4.01}}, "run_times": ["r²SCAN+rVV10 relaxation, perturbation theory with a field and Allen–Feldman sums in our DFT code (102 atoms): 716 s on 16 vCPUs (AMD EPYC)."]}